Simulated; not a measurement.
{"material": "amorphous Bi₆₃Nb₂₅Al₁₂ oxide", "nominal_atomic_percent": {"Al": 4.36, "Bi": 22.91, "Nb": 9.09, "O": 63.64}, "how_its_cells_were_made": "The learned potential PET-MAD-S 1.6 cooled 6 melts of about 99 atoms (starting temperature 3500 to 4400 K) at 78 to 96 K/ps, with its pressure corrected to DFT's, to 45% of their starting temperature, and then to 300 K in a few ps. VASP, in r²SCAN+rVV10 without spin, then relaxed each glass's atoms and volume at 0 K. Springs kept the hot anions from pairing. So fast a quench leaves more disorder than a real glass has, and the composition may really crystallise or unmix.", "cell": "Number 4 of 6. One cell's values scatter about the glass's.", "atoms_in_the_cell": {"Al": 4, "Bi": 23, "Nb": 9, "O": 63}, "structure": {"method": "A learned potential's quench, last relaxed in r²SCAN+rVV10 by our DFT code.", "cubic_cell_side_angstrom": 11.742, "positions_angstrom": {"Al": [[9.49, 1.44, 3.51], [3.03, 4.5, 3.78], [5.07, 0.63, 6.65], [4.34, 10.51, 8.59]], "Bi": [[0.61, 11.24, 2.5], [9.75, 9.82, 4.06], [5.29, 4.14, 6.54], [2.62, 10.77, 5.4], [6.96, 2.81, 1.82], [4.04, 1.56, 3.29], [2.67, 3.76, 9.54], [6.54, 11.12, 3.94], [10.86, 6.27, 9.83], [9.11, 4.71, 5.17], [5.37, 6.55, 2.5], [2.43, 6.62, 0.13], [0.65, 2.4, 4.67], [4.86, 7.15, 9.31], [2.06, 5.95, 6.92], [7.39, 9.7, 7.78], [10.91, 8.69, 0.46], [8.24, 1.68, 6.62], [1.63, 7.78, 3.53], [10.15, 2.65, 11.3], [7.26, 4.82, 9.95], [7.42, 8.04, 11.47], [11.26, 0.01, 9.48]], "Nb": [[6.51, 1.33, 9.95], [0.47, 4.37, 1.53], [5.2, 7.99, 5.94], [3.89, 9.72, 1.66], [8.65, 11.39, 0.73], [9.17, 5.25, 1.74], [11.43, 9.07, 7.1], [2.2, 10.53, 10.96], [10.95, 3.38, 7.99]], "O": [[8.08, 4.26, 0.44], [2.35, 9.02, 0.54], [8.63, 10.05, 11.22], [1.56, 0.28, 10.0], [10.71, 5.1, 0.41], [5.49, 6.66, 4.62], [9.79, 9.52, 6.26], [7.47, 10.75, 1.99], [6.56, 11.44, 6.57], [4.8, 11.1, 2.59], [0.85, 8.06, 6.08], [0.12, 8.85, 2.3], [9.3, 2.68, 4.72], [7.25, 0.97, 11.64], [5.6, 2.18, 7.25], [10.93, 8.12, 8.63], [10.4, 1.74, 7.22], [8.01, 1.55, 8.93], [10.12, 10.81, 1.89], [7.06, 8.34, 6.19], [0.88, 4.21, 8.5], [3.94, 7.04, 7.03], [3.83, 3.21, 4.69], [2.43, 5.72, 4.86], [4.38, 0.38, 5.01], [9.69, 4.22, 9.0], [8.85, 0.01, 4.35], [2.43, 10.0, 3.23], [1.98, 0.83, 4.11], [0.02, 2.65, 0.96], [8.89, 7.01, 1.89], [10.94, 4.41, 6.35], [3.68, 7.84, 2.59], [1.31, 6.18, 2.02], [3.69, 11.58, 7.39], [5.23, 9.24, 7.74], [6.34, 1.5, 3.61], [3.24, 9.69, 9.65], [7.83, 4.45, 3.0], [0.52, 7.3, 11.19], [5.88, 5.54, 8.34], [4.36, 9.32, 5.05], [8.93, 6.69, 10.54], [8.78, 1.72, 1.92], [3.29, 11.33, 0.5], [5.51, 11.56, 9.42], [5.75, 2.99, 10.24], [0.56, 10.58, 7.6], [1.57, 3.62, 3.12], [11.23, 1.38, 3.33], [7.82, 3.83, 6.63], [11.44, 2.2, 9.64], [10.11, 0.57, 11.38], [11.66, 10.57, 4.39], [6.84, 8.33, 9.5], [4.11, 4.93, 2.47], [10.63, 4.67, 2.89], [6.05, 6.2, 11.07], [1.66, 4.55, 0.03], [2.92, 5.82, 9.69], [0.24, 10.2, 11.14], [3.32, 4.17, 7.46], [5.24, 8.87, 0.8]]}}, "density": {"method": "The volume that VASP's r²SCAN+rVV10 gave after the learned potential's quench.", "known_error": "It was 4% from the measured density (root mean square) in 45 oxide glasses and dense films.", "g_per_cm3": 6.93}, "thermal_conductivity": {"method": "Calculated by the harmonic theory of Allen and Feldman, in r²SCAN+rVV10 without spin, by our plane-wave PAW DFT code. That relaxed the cell's atoms again at its volume, to 0.003 eV/Å, and found its force constants by perturbation theory, at 500 eV and Γ. They were interpolated to 4×4×4 wavevectors, with the long-ranged forces of the Born charges. A mode's diffusivity sums its couplings to the others by the heat flux, and we gave that sum's delta function a Gaussian's standard deviation of 0.91 meV, which is four spacings of the lower half of the modes. The modes have Bose–Einstein statistics, and the structure is frozen at every temperature. Anharmonicity, the long free paths of sound waves, any electrons' heat and a film's interfaces are left out.", "known_error": "It usually reads low, and it failed its check on films. For about 55 bulk oxide glasses at room temperature, it gave a median 0.8 of the measured value, and 0.65 to 1.1 for eight in ten. About a quarter of those were measured as diffusivities, which we multiplied by our own heat capacities. For 19 oxide and nitride films the median was 0.8 too, but that range was 0.5 to 1.6, and it predicted the changes between one laboratory's films no better than assuming none. In–Zn and In–Ga–Zn oxides read 0.45 to 0.75, and no oxide of Hf or Zr could be checked. Other temperatures are nearly unchecked, and the cold values can be much lower still, as Si₃N₄'s was at 100 K.", "at_300_k_w_per_m_k": 0.51, "along_x_y_and_z_at_300_k_w_per_m_k": [0.502, 0.507, 0.522], "by_temperature_w_per_m_k": {"100 K": 0.278, "150 K": 0.367, "200 K": 0.432, "250 K": 0.477, "300 K": 0.51, "400 K": 0.551, "500 K": 0.574, "600 K": 0.588}}, "dielectric_response": {"method": "Perturbation theory in r²SCAN+rVV10 by our DFT code, on a shifted 2×2×2 mesh, with the ions' part from the harmonic modes at Γ. One soft mode can dominate that part in a cell.", "known_error": "These weren't themselves checked against measurements. In 356 oxide cells both constants were a median 2% above those of a method in VASP, whose static constant erred by about 25% against measured oxides. That one was 1.6 to 1.8 times too high for five of nine films with much La or Zr, and only 0.4 to 0.6 of the four highest measured constants, those of Nb₂O₅, SrTa₂O₆, LaLuO₃ and a bismuth borate.", "electronic_dielectric_constant": 4.62, "static_dielectric_constant": 23.6, "mean_born_charges_e": {"Al": 2.94, "Bi": 4.1, "Nb": 5.4, "O": -2.45}}, "run_times": ["r²SCAN+rVV10 relaxation, perturbation theory with a field and Allen–Feldman sums in our DFT code (99 atoms): 787 s on 16 vCPUs (AMD EPYC)."]}